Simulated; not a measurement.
{"formula": "Al5P3S3", "space_group": "Pmm2", "property": "electric field gradients and quadrupole couplings", "method": {"name": "r²SCAN", "program": "dft", "known_error": "In our tests on 74 crystals, 83 quadrupole couplings of various elements lay typically 10% from the measured ones, and within 25% four times in five, though small ones can be far off."}, "notes": ["The gradients are for atoms at rest. Vzz is the tensor's principal value of largest size. A coupling is the size of eQVzz/h, for the isotope's tabulated quadrupole moment Q (Stone, IAEA, INDC(NDS)-0833, 2021). A site's number counts its element's sites in the structure's order.", "The remaining notes are on the crystal's structure and ground state.", "The gap in r²SCAN is typically 20 to 30% too narrow, by our tests."], "caution": "Some of these results are doubtful; see the notes after them.", "values": {"sites": {"Al1": {"Vzz_1e21_V_per_m2": -0.016, "asymmetry": 0.81, "Vzz_axis": "along b", "isotope": "27Al", "quadrupole_coupling_size_MHz": 0.056, "highest_NQR_line_MHz": 0.015}, "Al2": {"Vzz_1e21_V_per_m2": -2.27, "asymmetry": 0.16, "Vzz_axis": "at 19° to its shortest bond (to S)", "isotope": "27Al", "quadrupole_coupling_size_MHz": 8.04, "highest_NQR_line_MHz": 2.4}, "Al3": {"Vzz_1e21_V_per_m2": 1.01, "asymmetry": 0.0, "Vzz_axis": "towards a neighbouring S", "isotope": "27Al", "quadrupole_coupling_size_MHz": 3.58, "highest_NQR_line_MHz": 1.07}, "P1": {"Vzz_1e21_V_per_m2": -0.44, "asymmetry": 0.47}, "P2": {"Vzz_1e21_V_per_m2": 0.53, "asymmetry": 0.96}, "S1": {"Vzz_1e21_V_per_m2": -9.07, "asymmetry": 0.64, "isotope": "33S", "quadrupole_coupling_size_MHz": 15.2, "highest_NQR_line_MHz": 8.11}, "S2": {"Vzz_1e21_V_per_m2": -8.33, "asymmetry": 0.21, "isotope": "33S", "quadrupole_coupling_size_MHz": 14.0, "highest_NQR_line_MHz": 7.04}}}, "structure": {"cell": {"a": 3.793, "b": 11.369, "c": 5.44}, "sites": [["Al", "1a", 0, 0, 0], ["Al", "2g", 0, 0.3432, 0.0155], ["Al", "2h", 0.5, 0.171, 0.5041], ["P", "1c", 0.5, 0, 0.2571], ["P", "2g", 0, 0.1739, 0.7588], ["S", "1b", 0, 0.5, 0.7837], ["S", "2h", 0.5, 0.336, 0.2645]], "relaxed_in": "r²SCAN", "starting_structure": "a calculated one from the Alexandria database"}, "ground_state": {"method": "r²SCAN", "program": "dft", "energy_above_hull_meV_per_atom": 11, "magnetic_order": "none"}, "notes_on_the_results": {"notes": ["By Löwdin's projections, Al1's p orbital along the axis of Vzz holds 0.58 electrons, and the two across it 0.58 each on average; Al2's p orbital along the axis of Vzz holds 0.56 electrons, and the two across it 0.52 each on average; Al3's p orbital along the axis of Vzz holds 0.51 electrons, and the two across it 0.58 each on average. These counts move charge from anions to cations, so they compare only between sites with like neighbours, and to about 0.03 electron. In our tests an imbalance of under 0.2 electron followed the gradient poorly.", "Where the asymmetry is near 1, Vzz's sign and axis say little."]}, "run_times": {"this_property": ["r²SCAN single point with electric field gradients (11 atoms, 180 k-points): 12 s on 4 vCPUs (AMD EPYC).", "r²SCAN single point (11 atoms, 180 k-points): 15 s on 4 vCPUs (AMD EPYC).", "Together these used 1.8 vCPU-minutes."]}}